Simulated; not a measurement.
{"formula": "SrMgF4", "space_group": "P2_1/c", "property": "band gap", "method": {"name": "HSE06, without phonons or spin–orbit coupling, but for the values that name the coupling", "program": "dft"}, "caution": "The crystal's structure or ground state is in some doubt; see the notes after the results.", "structure": {"cell": {"a": 7.536, "b": 5.562, "c": 7.862, "beta": 101.84}, "sites": [["Sr", "4e", 0.1764, 0.2284, 0.4089], ["Mg", "4e", 0.3339, 0.7269, 0.2031], ["F", "4e", 0.1116, 0.5165, 0.1661], ["F", "4e", 0.1635, 0.5057, 0.639], ["F", "4e", 0.3299, 0.6745, 0.9493], ["F", "4e", 0.4408, 0.0933, 0.7802]], "relaxed_in": "r²SCAN", "starting_structure": "a calculated one from the Alexandria database"}, "values": {"band_gap_eV": 9.18, "gap_type": "direct", "valence_top_at": "Γ", "conduction_bottom_at": "Γ", "least_direct_gap_eV": 9.18, "band_gap_with_spin_orbit_eV": 9.18}, "ground_state": {"method": "r²SCAN", "program": "dft", "energy_above_hull_meV_per_atom": 24, "band_gap_eV": 7.81, "magnetic_order": "none"}, "notes_on_the_results": {"notes": ["Spin–orbit coupling doesn't change the gap in r²SCAN on this structure, and so is taken not to change HSE06's.", "The remaining notes are on the crystal's structure and ground state.", "Another structure of this formula, a measured one (COD 2012071) in space group P2_1, lies 8 meV per atom below the crystal."], "on_the_method": {"known_error": "In our tests on 19 halides to which it gave over 6 eV, HSE06 was 2 eV narrower than the measured gap on average."}}, "run_times": {"this_property": ["HSE06 single point with band energies (24 atoms, 18 k-points, bands at 6 k-points): 22 s on 16 vCPUs (AMD EPYC).", "r²SCAN+SOC single point with band energies (24 atoms, 32 k-points, with a search for the band edges over many further k-points): 13 s on 16 vCPUs (AMD EPYC).", "Together these used 9.3 vCPU-minutes.", "Of these, the runs added for a study of the band edges with spin–orbit coupling (methods run: r²SCAN+SOC) used 3.5 vCPU-minutes.", "A calculation may also rest on runs that weren't added for it."]}}